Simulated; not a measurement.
{"series": "Films of Ta-terminated WC-type TaN(0001) between two crystals of Cu(111)", "what_changes": "the film's thickness", "about": "These values are gathered from the members' own records, and the series may have further members that aren't given here. A pair of members is compared in the methods that have both. The methods disagree on it if two put it in opposite orders, each by more than any stated margin, and it's otherwise too close to tell if one is within that margin. Signs are counted likewise. A percentage is null where the mean size is within the margin. Agreement between methods doesn't show that they're right.", "quantities": [{"quantity": "the specific resistance at 300 K, in fΩ m²", "methods_and_checks": ["Landauer transmission at zero bias between perfect leads, by plane-wave DFT, with every method on one structure. The value is 1/G − (1/G₁ + 1/G₂)/2, where G₁ and G₂ are the ballistic conductances of the two leads alone. This method missed its lab check. On sharp joins of 27 pairs of elemental metals, the main method differed from the resistances measured in cold, mostly sputtered multilayers by a factor of 1.8 on average, with 16 too high, and several off by over threefold. A magnet counted by a quarter of the sum of its two spins' resistances. Without the 4 pairs that mix most in those samples the mean factor was 1.6. Where two pairs' measurements differ by over 75%, it ordered them rightly 83% of the time. Through a layer of h-BN it was many orders of magnitude under the one measurement, whose transferred sheet may not have been in clean contact. We found no usable measurement for a conducting liner, a residue or a compound's join."], "members": [{"member": "3 atomic planes of Ta-terminated WC-type TaN(0001)", "note": "4:3:4 cells of Cu:TaN:Cu, with their closest rows of metal atoms 30° apart and strains of up to 0.4%. Other forms, in r²SCAN: 1.84 (0.01 J/m² higher).", "r²SCAN": 1.91, "PBEsol": 1.69, "LAK": 2.14}, {"member": "7 atomic planes of Ta-terminated WC-type TaN(0001)", "note": "4:3:4 cells of Cu:TaN:Cu, with their closest rows of metal atoms 30° apart and strains of up to 0.4%. In r²SCAN, PBEsol and LAK: under 1% of the channels pass, so this is tunnelling, for which the method gives only trends and orders of magnitude. Other forms, in r²SCAN: 170 (0.05 J/m² higher).", "r²SCAN": 188.0, "PBEsol": 101.0, "LAK": 342.0}, {"member": "11 atomic planes of Ta-terminated WC-type TaN(0001)", "note": "4:3:4 cells of Cu:TaN:Cu, with their closest rows of metal atoms 30° apart and strains of up to 0.4%. In r²SCAN, PBEsol and LAK: under 1% of the channels pass, so this is tunnelling, for which the method gives only trends and orders of magnitude. Other forms, in r²SCAN: 2.1e+03 (0.00 J/m² higher).", "r²SCAN": 2110.0, "PBEsol": 1290.0, "LAK": 2730.0}], "agreement": {"margin": 0.02, "all methods": {"on_each_member's_sign": {"agree": 3, "disagree": 0}, "on_each_pair's_order": {"agree": 3, "disagree": 0}}, "PBEsol against r²SCAN": {"on_each_member's_sign": {"agree": 3, "disagree": 0}, "on_each_pair's_order": {"agree": 3, "disagree": 0}, "mean_difference": -302.0, "mean_absolute_difference_as_percent_of_the_mean_size": 39.4, "mean_absolute_difference_in_changes_between_members_as_percent_of_their_mean_size": 38.9}, "LAK against r²SCAN": {"on_each_member's_sign": {"agree": 3, "disagree": 0}, "on_each_pair's_order": {"agree": 3, "disagree": 0}, "mean_difference": 258.0, "mean_absolute_difference_as_percent_of_the_mean_size": 33.7, "mean_absolute_difference_in_changes_between_members_as_percent_of_their_mean_size": 29.4}}}, {"quantity": "the work of adhesion (the least, where several interfaces were parted), in J/m²", "methods_and_checks": ["Plane-wave DFT, at 0 K, with the other methods as single points. Works of adhesion missed our lab check, on 12 similar pairs, nearly all with Cu. Clean cells at 0 K differed from the measurements, most of which were made hot, by 99% of their size on average (10 too high)."], "members": [{"member": "3 atomic planes of Ta-terminated WC-type TaN(0001)", "note": "4:3:4 cells of Cu:TaN:Cu, with their closest rows of metal atoms 30° apart and strains of up to 0.4%.", "r²SCAN": 3.91, "PBEsol": 4.09, "RPBE": 3.21}, {"member": "7 atomic planes of Ta-terminated WC-type TaN(0001)", "note": "4:3:4 cells of Cu:TaN:Cu, with their closest rows of metal atoms 30° apart and strains of up to 0.4%.", "r²SCAN": 3.85, "PBEsol": 4.03, "RPBE": 3.15}, {"member": "11 atomic planes of Ta-terminated WC-type TaN(0001)", "note": "4:3:4 cells of Cu:TaN:Cu, with their closest rows of metal atoms 30° apart and strains of up to 0.4%.", "r²SCAN": 3.85, "PBEsol": 4.03, "RPBE": 3.15}], "agreement": {"margin": 0.05, "all methods": {"on_each_member's_sign": {"agree": 3, "disagree": 0}, "on_each_pair's_order": {"agree": 2, "disagree": 0, "too_close_to_tell": 1}}, "PBEsol against r²SCAN": {"on_each_member's_sign": {"agree": 3, "disagree": 0}, "on_each_pair's_order": {"agree": 2, "disagree": 0, "too_close_to_tell": 1}, "mean_difference": 0.18, "mean_absolute_difference_as_percent_of_the_mean_size": 4.7, "mean_absolute_difference_in_changes_between_members_as_percent_of_their_mean_size": null}, "RPBE against r²SCAN": {"on_each_member's_sign": {"agree": 3, "disagree": 0}, "on_each_pair's_order": {"agree": 2, "disagree": 0, "too_close_to_tell": 1}, "mean_difference": -0.7, "mean_absolute_difference_as_percent_of_the_mean_size": 18.1, "mean_absolute_difference_in_changes_between_members_as_percent_of_their_mean_size": null}}}]}